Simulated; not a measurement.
{"formula": "CsPaPt2Sb2", "space_group": "P-3m1", "property": "plasma frequency and Fermi velocity", "method": {"name": "r²SCAN+rVV10", "program": "The DFT code and BoltzTraP2 26.3.1", "known_error": "In our tests on 28 metals, its plasma frequencies missed the measured ones by 13% in the median and were mostly too high, most of all in the magnets Fe and FeSn, at 1.7 and 2.6 times the measured."}, "notes": ["BoltzTraP2 interpolated the bands from 1015 irreducible k-points. The sums over the Fermi surface are at 300 K, without spin–orbit coupling. The plasma frequency is Drude's, unscreened. All electrons are taken to have one mean free path λ, which isn't calculated. Correlations that make electrons heavier are left out.", "In reality an actinide's 5f bands are much changed by spin–orbit coupling and by correlation, which are left out, so these figures are only a rough guide wherever those bands reach the Fermi level.", "The remaining notes are on the crystal's structure and ground state.", "Few compounds of Pa have been made, so a missing competing phase is likelier than usual.", "DFT can miss strong correlation in the 5f bands of protactinium, so the real states at the Fermi level may be quite different."], "values": {"plasma_frequency_eV": 1.24, "rms_fermi_velocity_1e5_m_per_s": 1.65, "resistivity_times_mean_free_path_1e-16_ohm_m2": 59.7, "lowest_plasma_frequency_eV": 0.75, "highest_plasma_frequency_eV": 1.43, "resistivity_times_mean_free_path_along_best_axis_1e-16_ohm_m2": 47.8, "resistivity_times_mean_free_path_along_worst_axis_1e-16_ohm_m2": 119}, "structure": {"cell": {"a": 4.414, "c": 10.196}, "sites": [["Cs", "1a", 0, 0, 0], ["Pa", "1b", 0, 0, 0.5], ["Pt", "2d", "1/3", "2/3", 0.3474], ["Sb", "2d", "1/3", "2/3", 0.7217]], "relaxed_in": "r²SCAN+rVV10", "starting_structure": "a calculated one from the Alexandria database"}, "ground_state": {"method": "r²SCAN+rVV10", "program": "dft", "energy_above_hull_meV_per_atom": 9, "magnetic_order": "none"}, "notes_on_the_results": {"notes": ["The plasma frequency is 1.43 eV in the ab plane and 0.75 along c, with a root mean square of 1.24. On their own k-mesh, these sums have 0.63 states per eV and atom at the Fermi level.", "The resistivity times λ is 47.8 × 10⁻¹⁶ Ω m² in the ab plane and 119 along c, with a harmonic mean of 59.7."]}, "run_times": {"this_property": ["r²SCAN+rVV10 single point with band energies (6 atoms, 243 k-points, bands at 60 k-points): 13 s on 4 vCPUs (Intel Xeon).", "r²SCAN+rVV10 single point with band energies, 6 runs (6 atoms, 243 k-points): from 8 s (bands at 320 k-points) to 36 s (bands at 365 k-points) on 16 vCPUs (Intel Xeon), summing to 1.9 min.", "BoltzTraP2, band interpolation and Boltzmann transport, 4 runs (6 atoms, 6 bands): from 2 s (60 irreducible k-points) to 7 s (1,015 irreducible k-points) on 4 vCPUs (AMD EPYC), summing to 14 s.", "Together these used 31 vCPU-minutes."]}}